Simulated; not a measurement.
{"formula": "Rb2Au2Sn", "space_group": "C2/c", "property": "orbital make-up of the electronic states", "method": {"name": "r²SCAN, with Löwdin's projections of the states", "program": "our DFT code", "known_error": "In our tests on 61 crystals, our DFT code and VASP agreed within 0.05 eV on a centre and 1 point on a share nine times in ten, but another choice of orbitals often changes a share by 10 to 60% of itself, and typically moves a centre by 0.1 eV, or by 0.3 for an early metal's d and 0.7 for a metal's p."}, "notes": ["Our DFT code projects the states on free atoms' orbitals, made orthogonal by Löwdin's method, and our own script averages over energy, so counts and shares are approximate.", "A shell's centre is the mean energy of the middle 80% of its filled states, over all its element's atoms, and its marks are the means around their 10% and 90% points. Its count includes its share of the bonds, so a formally empty shell has one too.", "Energies are from the Fermi level, and states are counted down to −12 eV, or −17 for Rb 4p, Sn 5s and Sn 5p. A shell may have gaps between its marks, so its centre is a mean and needn't be a level. Weight in a distant band can pull a mark far out, and the centre too.", "Densities of states are of both spins, and are converged to about 5%, except beside narrow peaks and in dips. Those at the Fermi level are averaged over about 0.1 eV, so beside a steep edge they take in its tail.", "The empty d shell of Rb isn't projected on, though those of Ca, Sr and Ba are. So the other atoms' figures take in part of that weight, and can read up to about a fifth higher than they would beside one of those three.", "The rest of the states lies in shells that aren't named, such as most elements' outer s, or in no orbital, as between the atoms. Most metals' empty p shells aren't projected on, so their neighbours' counts and shares take in part of that weight.", "These states are calculated without spin–orbit coupling, which would split Au 5d, Rb 4p and Sn 5p."], "caution": "The crystal's structure or ground state is in some doubt; see the notes after the results.", "structure": {"cell": {"a": 11.243, "b": 7.143, "c": 8.069, "beta": 99.99}, "sites": [["Rb", "8f", 0.1442, 0.1229, 0.126], ["Au", "8f", 0.1391, 0.3514, 0.4993], ["Sn", "4e", 0, 0.5745, 0.25]], "relaxed_in": "r²SCAN", "starting_structure": "a calculated one from the Alexandria database"}, "values": {"filled_shells": {"Rb 4p": {"electrons_per_atom": 6.0, "centre_eV": -12.53, "lower_mark_eV": -12.8, "upper_mark_eV": -12.4}, "Au 5d": {"electrons_per_atom": 9.8, "centre_eV": -4.28, "lower_mark_eV": -5.0, "upper_mark_eV": -3.6}, "Sn 5s": {"electrons_per_atom": 1.7, "centre_eV": -7.0, "lower_mark_eV": -8.5, "upper_mark_eV": -1.9}, "Sn 5p": {"electrons_per_atom": 3.1, "centre_eV": -2.32, "lower_mark_eV": -5.2, "upper_mark_eV": -0.4}}, "states_at_the_fermi_level_per_eV_per_atom": 0.22, "mean_states_per_eV_per_atom_in_ranges_from_the_fermi_level": {"−1.5 to 0 eV": 0.35, "−0.3 to 0 eV": 0.22, "0 to 0.3 eV": 0.27, "0 to 1.5 eV": 0.38}, "shares_at_the_fermi_level_percent": {"Sn 5p": 48, "Au 5d": 9, "Sn 5s": 4, "the rest": 39}, "states_at_the_fermi_level_per_eV_per_atom_of_its_element": {"Au 5d": 0.047, "Sn 5s": 0.042, "Sn 5p": 0.52}}, "ground_state": {"method": "r²SCAN", "program": "our DFT code", "energy_above_hull_meV_per_atom": 76, "magnetic_order": "none"}, "repeats": [{"of": "the analysis of the shells", "report": ["Our own script projected VASP's r²SCAN states of our DFT code's structure on free atoms' orbitals, made orthogonal by Löwdin's method, so counts and shares are approximate.", "Filled states per atom, of the shells that this analysis covers, with their centre, and in brackets their mean energies around the 10% and the 90% mark: Rb 4p, 6.0 electrons at −12.55 eV (−12.82 to −12.39); Au 5d, 9.8 electrons at −4.30 eV (−5.05 to −3.58); Sn 5s, 1.7 electrons at −6.97 eV (−8.48 to −1.90); Sn 5p, 3.1 electrons at −2.32 eV (−5.17 to −0.38).", "Energies are from the Fermi level, and states are counted down to −12 eV, or −17 for Rb 4p, Sn 5s and Sn 5p. A shell may have gaps between its marks, and a little weight in a distant band can pull either one far out."]}, {"of": "the analysis of the Fermi level", "report": ["Our own script projected VASP's r²SCAN states of our DFT code's structure on free atoms' orbitals, made orthogonal by Löwdin's method, so counts and shares are approximate.", "States at the Fermi level, per eV and per atom of each element: Au 5d 0.046, Sn 5s 0.043 and Sn 5p 0.521. So the states there are 8% Au 5d, 4% Sn 5s, 48% Sn 5p and 39% in other orbitals.", "All the states, of both spins, per eV and atom: 0.216 at the Fermi level. Below it they average 0.219 over 0.3 eV and 0.347 over 1.5 eV, and above it 0.273 and 0.381.", "Within 1.5 eV of the Fermi level, and averaged over about 0.1 eV, that density is highest (0.60) at the upper end of that range. It is lowest (0.20) at −0.10 eV.", "The empty d shell of Rb isn't projected on, though those of Ca, Sr and Ba are. So the other atoms' figures take in part of that weight, and can read up to about a fifth higher than they would beside one of those three."]}], "notes_on_the_results": {"notes": ["Within 1.5 eV of the Fermi level the density of states, per eV and atom and averaged over about 0.1 eV, is highest (0.61) at the upper end of that range. Within 1.5 eV of the Fermi level it is lowest (0.20) at −0.10 eV.", "The remaining notes are on the crystal's structure and ground state.", "The crystal lies 76 meV per atom above another structure of this formula, one from our own calculations in space group Cc."]}, "run_times": {"this_property": ["Our DFT code, r²SCAN single point with density of states (10 atoms, 180 k-points, 1,089-point k-mesh for the density of states): 51 s on 16 vCPUs (Intel Xeon)."]}}